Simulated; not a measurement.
{"formula": "Ba3CaGe2O8", "space_group": "P-3m1", "property": "band gap", "method": {"name": "HSE06, without phonons or spin–orbit coupling, but for the values that name the coupling", "program": "dft"}, "values": {"band_gap_eV": 5.99, "gap_type": "indirect, but nearly direct", "valence_top_at": "K", "conduction_bottom_at": "Γ", "least_direct_gap_eV": 6.01, "least_direct_gap_at": "Γ", "band_gap_with_spin_orbit_eV": 6.0}, "structure": {"cell": {"a": 5.895, "c": 7.492}, "sites": [["Ba", "1a", 0, 0, 0], ["Ba", "2d", "1/3", "2/3", 0.3403], ["Ca", "1b", 0, 0, 0.5], ["Ge", "2d", "1/3", "2/3", 0.7861], ["O", "2d", "1/3", "2/3", 0.0158], ["O", "6i", 0.1744, 0.8256, 0.692]], "relaxed_in": "r²SCAN", "starting_structure": "a calculated one from the Alexandria database"}, "ground_state": {"method": "r²SCAN", "program": "dft", "energy_above_hull_meV_per_atom": 0, "band_gap_eV": 5.04, "magnetic_order": "none"}, "notes_on_the_results": {"notes": ["The gap with spin–orbit coupling is HSE06's, plus the 0.01 eV that the coupling adds to the gap in r²SCAN on this structure."], "on_the_method": {"known_error": "In our tests on crystals other than halides to which it gave 4 to 6 eV, HSE06 missed 14 measured band gaps by 0.4 eV on average, nearly always too narrow, and 28 edges of absorption by as much, either way."}}, "run_times": {"this_property": ["HSE06 single point with band energies (14 atoms, 36 k-points, bands at 4 k-points): 20 s on 16 vCPUs (AMD EPYC).", "r²SCAN+SOC single point with band energies (14 atoms, 48 k-points, with a search for the band edges over many further k-points): 13 s on 16 vCPUs (AMD EPYC).", "Together these used 8.8 vCPU-minutes.", "Of these, the runs added for a study of the band edges with spin–orbit coupling (methods run: r²SCAN+SOC) used 3.5 vCPU-minutes.", "A calculation may also rest on runs that weren't added for it."]}}